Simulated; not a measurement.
{"formula": "(NH4)2CrF5·6H2O", "space_group": "P-3c1", "property": "band gap and magnetic moments under pressure", "method": {"name": "r²SCAN+U+rVV10 (U = 1 eV on Cr), from cells of slightly less and more volume with the shape and atoms relaxed, at 0 K", "program": "dft", "known_error": "In our tests of r²SCAN on nine mostly stiff crystals without moments, the gap's dE/d ln V was on average 1.0 eV from the measured one and its dE/dP 7 meV per GPa, though a soft crystal's error per GPa can be many times that, and those tests say nothing of a magnet's slopes."}, "notes": ["Its molecules, chains or layers are only weakly bound to one another, so the modulus, and any slope per GPa, is rough.", "The remaining notes are on the crystal's structure and ground state.", "In our tests on oxides, the gap in r²SCAN with a U missed measured ones by 0.5 eV on average, and was about as often too wide as too narrow.", "r²SCAN+U+rVV10 can choose the wrong magnetic order, or give one to a crystal that really has none."], "caution": "The crystal's structure or ground state is in some doubt; see the notes after the results.", "values": {"gap_slope_with_pressure_meV_per_GPa": 48.1, "gap_slope_with_log_volume_eV": -1.41, "least_direct_gap_slope_with_log_volume_eV": -1.32, "log_moment_slope_with_log_volume": -0.02, "hydrostatic_bulk_modulus_GPa": 29.3}, "structure": {"cell": {"a": 6.799, "c": 13.342}, "sites": [["N", "4d", "1/3", "2/3", 0.1744], ["H", "4d", "1/3", "2/3", 0.097], ["H", "12g", 0.115, 0.2564, 0.3452], ["H", "12g", 0.176, 0.4189, 0.9389], ["H", "12g", 0.2059, 0.5109, 0.2002], ["Cr", "2b", 0, 0, 0], ["O", "12g", 0.0743, 0.263, 0.9116], ["F", "4d", "1/3", "2/3", 0.47], ["F", "6f", 0.2684, 0, 0.25]], "relaxed_in": "r²SCAN+U+rVV10 (U = 1 eV on Cr)", "starting_structure": "a calculated one from the Materials Project"}, "ground_state": {"method": "r²SCAN+U+rVV10", "program": "dft", "energy_above_hull_meV_per_atom": 4, "band_gap_eV": 4.29, "magnetic_order": "ferromagnetic", "kind_of_order_is_decided_in_this_method": false}, "notes_on_the_results": {"notes": ["With 2% less and more volume (steps of 0.02 in ln V), and the shape and atoms relaxed, in the same magnetic order, the pressure changes by +0.61 and −0.56 GPa, which is a bulk modulus of 29.3 GPa. Each 1% of volume changes a by 0.37% and c by 0.25%.", "The r²SCAN+U+rVV10 gap changes by +27 meV when squeezed and by −29 meV when stretched, so dE/d ln V is −1.41 eV and dE/dP is 48.1 meV per GPa.", "The least direct gap changes by +25 meV when squeezed and by −28 meV when stretched, so its dE/d ln V is −1.32 eV and its dE/dP is 45.1 meV per GPa.", "The integral of the spin density's size, which is 0.09 μB per atom, changes by +0.04% when squeezed and by −0.05% when stretched, so d ln m/d ln V is −0.02. The net moment doesn't change.", "The remaining notes are on the crystal's structure and ground state.", "The magnetic order is undecided, since the lowest states are too close to rank with confidence.", "The gap depends on the order: in r²SCAN+U+rVV10 and on the same k-points, another state, with opposed spins and no net moment, has a gap that is 0.07 eV wider."]}, "run_times": {"this_property": ["r²SCAN+U+rVV10 relaxation in a fixed cell, 5 runs (68 atoms, 108 k-points, spin-polarised): from 19 s (2 steps) to 42 s (6 steps) on 16 vCPUs (AMD EPYC), summing to 2.5 min.", "r²SCAN+U+rVV10 single point with band energies, 3 runs (68 atoms, 108 k-points, bands at 44 k-points, spin-polarised): 26 to 27 s each on 16 vCPUs (AMD EPYC), summing to 79 s.", "Together these used 62 vCPU-minutes."]}}